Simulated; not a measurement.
{"series": "Au on Ba's site in different crystals", "what_changes": "the host, in order of its band gap", "about": "These values are gathered from the members' own records, and the series may have further members that aren't given here. A pair of members is compared in the methods that have both. The methods disagree on it if two put it in opposite orders, each by more than any stated margin, and it's otherwise too close to tell if one is within that margin. Signs are counted likewise. A percentage is null where the mean size is within the margin. Agreement between methods doesn't show that they're right.", "quantities": [{"quantity": "the donor level, at which it stops being positive, in eV below the conduction-band bottom", "methods_and_checks": ["Each member is one guest atom in a supercell at one k-point, corrected for the cell's size, and usually by a larger cell in r²SCAN, which in narrow gaps has four. With VASP its structures were searched for in PBEsol and relaxed in r²SCAN, with rVV10 where that is named. The hybrids HSE06 and DD-RSH-CAM, in our DFT code, start mainly from those and from each other's, and r²SCAN's levels are set against HSE06's band edges, so the three aren't independent. Spin–orbit coupling is left out. Where an element has several sites, members may be on different ones. A value that isn't settled is left out, and the members' own records have further doubts. On 104 measured levels r²SCAN was 14% of the gap off on average, which passed our mark. It missed on 3d metals on a site and in Ge. On 105 measured levels HSE06 was 13% of the gap off on average, which passed our mark. It missed on 3d metals on a site, on interstitials and in Ge. On 98 measured levels DD-RSH-CAM was 16% of the gap off on average, which passed our mark. It missed on 3d metals on a site, on interstitials, in Ge, on single acceptors, on interstitial hydrogen and on 3d metals. The tests of the method as it's run here weren't blind: the calculation, and our rules for which values count, were refined after results on those cases had been seen, though nothing was fitted to them. In earlier blind tests against measurement, all three passed our mark on hydrogen and missed it on single donors, and r²SCAN passed it on 3d metals and missed it on single acceptors. A level in the gap is never negative, so the tally of signs says nothing here."], "members": [{"member": "BaTiO3 (P4mm)", "note": "It is (+1/−1) in each method. The host is probably unstable at 0 K.", "r²SCAN": 1.54, "HSE06": 1.43, "DD-RSH-CAM": 2.03}, {"member": "BaTiO3 (R3m)", "note": "It is (+1/−1) in each method.", "r²SCAN": 2.05, "HSE06": 2.11, "DD-RSH-CAM": 2.75}], "agreement": {"margin": 0.05, "all methods": {"on_each_member's_sign": {"agree": 2, "disagree": 0}, "on_each_pair's_order": {"agree": 1, "disagree": 0}}, "HSE06 against r²SCAN": {"on_each_member's_sign": {"agree": 2, "disagree": 0}, "on_each_pair's_order": {"agree": 1, "disagree": 0}, "mean_difference": -0.025, "mean_absolute_difference_as_percent_of_the_mean_size": 4.7, "mean_absolute_difference_in_changes_between_members_as_percent_of_their_mean_size": 33.3}, "DD-RSH-CAM against r²SCAN": {"on_each_member's_sign": {"agree": 2, "disagree": 0}, "on_each_pair's_order": {"agree": 1, "disagree": 0}, "mean_difference": 0.595, "mean_absolute_difference_as_percent_of_the_mean_size": 33.1, "mean_absolute_difference_in_changes_between_members_as_percent_of_their_mean_size": 41.2}}}, {"quantity": "the acceptor level, at which it turns negative, in eV above the valence-band top", "methods_and_checks": ["Each member is one guest atom in a supercell at one k-point, corrected for the cell's size, and usually by a larger cell in r²SCAN, which in narrow gaps has four. With VASP its structures were searched for in PBEsol and relaxed in r²SCAN, with rVV10 where that is named. The hybrids HSE06 and DD-RSH-CAM, in our DFT code, start mainly from those and from each other's, and r²SCAN's levels are set against HSE06's band edges, so the three aren't independent. Spin–orbit coupling is left out. Where an element has several sites, members may be on different ones. A value that isn't settled is left out, and the members' own records have further doubts. On 104 measured levels r²SCAN was 14% of the gap off on average, which passed our mark. It missed on 3d metals on a site and in Ge. On 105 measured levels HSE06 was 13% of the gap off on average, which passed our mark. It missed on 3d metals on a site, on interstitials and in Ge. On 98 measured levels DD-RSH-CAM was 16% of the gap off on average, which passed our mark. It missed on 3d metals on a site, on interstitials, in Ge, on single acceptors, on interstitial hydrogen and on 3d metals. The tests of the method as it's run here weren't blind: the calculation, and our rules for which values count, were refined after results on those cases had been seen, though nothing was fitted to them. In earlier blind tests against measurement, all three passed our mark on hydrogen and missed it on single donors, and r²SCAN passed it on 3d metals and missed it on single acceptors. A level in the gap is never negative, so the tally of signs says nothing here."], "members": [{"member": "BaTiO3 (P4mm)", "note": "It is (+1/−1) in each method. The host is probably unstable at 0 K.", "r²SCAN": 1.77, "HSE06": 1.92, "DD-RSH-CAM": 2.28}, {"member": "BaTiO3 (R3m)", "note": "It is (+1/−1) in each method.", "r²SCAN": 1.91, "HSE06": 2.05, "DD-RSH-CAM": 2.44}], "agreement": {"margin": 0.05, "all methods": {"on_each_member's_sign": {"agree": 2, "disagree": 0}, "on_each_pair's_order": {"agree": 1, "disagree": 0}}, "HSE06 against r²SCAN": {"on_each_member's_sign": {"agree": 2, "disagree": 0}, "on_each_pair's_order": {"agree": 1, "disagree": 0}, "mean_difference": 0.145, "mean_absolute_difference_as_percent_of_the_mean_size": 7.9, "mean_absolute_difference_in_changes_between_members_as_percent_of_their_mean_size": 7.1}, "DD-RSH-CAM against r²SCAN": {"on_each_member's_sign": {"agree": 2, "disagree": 0}, "on_each_pair's_order": {"agree": 1, "disagree": 0}, "mean_difference": 0.52, "mean_absolute_difference_as_percent_of_the_mean_size": 28.3, "mean_absolute_difference_in_changes_between_members_as_percent_of_their_mean_size": 14.3}}}, {"quantity": "formation energy from the elements at 0 K, with the Fermi level in mid-gap, in eV", "methods_and_checks": ["The guest comes from its element at 0 K, and any atom that it replaces returns to its own, so no compound limits their chemical potentials. The Fermi level is in the middle of HSE06's gap, and each method has its own lowest charge there. The elements have r²SCAN's structures and magnetic orders in each method, but for weak moments and moves worth under 0.05 eV, and any change that r²SCAN found in a larger supercell is added in each. Unless it's noted otherwise, the r²SCAN and rev-vdW-DF2 values are VASP's, shifted by our DFT code's difference from it on single points in r²SCAN. The HSE06 value comes from the same code and supercells as its levels, with no dispersion forces. The rev-vdW-DF2 value comes from single points in VASP on r²SCAN's structures and spins, at each charge within 0.5 eV of the lowest in r²SCAN. HSE06's and rev-vdW-DF2's formation energies haven't been checked against measurements."], "members": [{"member": "BaTiO3 (P4mm)", "note": "The charge in mid-gap is +1 in r²SCAN, +1 in HSE06, −1 in rev-vdW-DF2. The host is probably unstable at 0 K.", "r²SCAN": 8.26, "HSE06": 7.93, "rev-vdW-DF2": 8.29}, {"member": "BaTiO3 (R3m)", "r²SCAN": 8.73, "HSE06": 8.45, "rev-vdW-DF2": 8.53}], "agreement": {"margin": 0.1, "all methods": {"on_each_member's_sign": {"agree": 2, "disagree": 0}, "on_each_pair's_order": {"agree": 1, "disagree": 0}}, "HSE06 against r²SCAN": {"on_each_member's_sign": {"agree": 2, "disagree": 0}, "on_each_pair's_order": {"agree": 1, "disagree": 0}, "mean_difference": -0.305, "mean_absolute_difference_as_percent_of_the_mean_size": 3.6, "mean_absolute_difference_in_changes_between_members_as_percent_of_their_mean_size": 10.6}, "rev-vdW-DF2 against r²SCAN": {"on_each_member's_sign": {"agree": 2, "disagree": 0}, "on_each_pair's_order": {"agree": 1, "disagree": 0}, "mean_difference": -0.085, "mean_absolute_difference_as_percent_of_the_mean_size": 1.4, "mean_absolute_difference_in_changes_between_members_as_percent_of_their_mean_size": 48.9}}}]}